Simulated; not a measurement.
{"formula": "GdTi0.25Cr0.75O3", "space_group": "Pnma", "property": "random alloy", "of": {"alloy": "GdTi1-xCrxO3", "x": 0.75}, "method": {"name": "r²SCAN+U (U = 1 eV on Cr and 1.4 eV on Ti) on a special quasirandom cell of 80 atoms, at 0 K and without the entropy of mixing; the gap is HSE06's without spin–orbit coupling, from that cell's highest filled level to its lowest empty one", "program": "The DFT code, and icet 4.0 for the arrangement", "known_error": "In our tests on 44 magnetic insulators of 3d metals, HSE06 missed the measured gap, mostly an edge of absorption, by 0.7 eV on average, and was usually too wide."}, "notes": ["The gap is that of one small arrangement, whose outermost levels may lie on a few atoms, so it can differ in a larger cell.", "In our tests two codes' mixing energies differed by up to 1.3 meV per atom, which here would be 0.03 eV in the interaction parameter.", "r²SCAN+U can choose the wrong magnetic order for an end member, or give one to a crystal that really has none.", "The cell holds only 4 Ti atoms, so it is a rough stand-in for a random alloy.", "The distances are means over each shared site's 6 nearest atoms.", "The formation energy is relative to ferromagnetic hcp Gd, Cr's fitted energy, Ti's fitted energy and O₂'s fitted energy."], "caution": "Some of these results are doubtful; see the notes after them.", "values": {"band_gap_eV": 2.14, "mixing_energy_meV_per_atom": 4.7, "interaction_parameter_eV_per_shared_site": 0.125, "formation_energy_eV_per_atom": -3.259, "net_spin_moment_μB_per_atom": 0.0, "mean_sizes_of_spin_moments_in_atomic_spheres_μB": {"Gd": 6.85, "Cr": 2.38, "Ti": 0.63}, "density_g_per_cm3": 7.49, "volume_Å3_per_atom": 11.37, "volume_above_vegards_law_percent": 0.1, "mean_nearest_neighbour_distances_Å": {"Ti–O": 2.03, "Cr–O": 1.99}}, "structure": {"cell": {"a": 5.597, "b": 7.616, "c": 5.333}, "sites": [["Gd", "4c", 0.0645, 0.25, 0.4827], [{"Ti": 0.25, "Cr": 0.75}, "4a", 0, 0, 0], ["O", "4c", 0.4694, 0.25, 0.6014], ["O", "8d", 0.1994, 0.5516, 0.6967]], "relaxed_in": "r²SCAN+U", "starting_structure": "one between the relaxed GdTiO3 and GdCrO3, both begun in the structure of GdTiO3, which is a calculated one from the Materials Project"}, "ground_state": {"method": "r²SCAN+U", "program": "dft", "energy_above_hull_meV_per_atom": 11}, "notes_on_the_results": {"notes": ["Among measured and predicted phases the hull is of GdCrO3 (Pnma), Gd2Ti2O7 (Fd-3m), Gd2TiO5 (Pnma) and Cr, and lies 6 meV per atom below the end members in this structure, from which the mixing energy is taken.", "The cell's spins were started in the antiferromagnetic order that was found for GdCrO3, with its ions' orbitals filled as in the end members. Another cell, which was started in GdTiO3's order, gave a mixing energy of 5.3 meV per atom, at x = 0.75. No other start was tried, so a lower state may exist, and a real alloy's spins may be disordered. The mixing energy is taken from each end member's own lowest state, which for GdTiO3 is ferrimagnetic.", "The structure is the supercell's average, in GdTiO3's symmetry, and the atoms lie up to 0.07 Å from its sites. A learned potential took the relaxation's first steps, and DFT finished it.", "The lowest calculated mixture of competing phases rests on the fitted energy of Cr, with which that metal's compounds are usually off by 0.1 eV for each of its atoms, and seldom by over 0.3. Alloys and other metal-rich compounds of Cr are left out in r²SCAN+U, and one of them might lower the mixture."]}, "run_times": {"this_property": ["r²SCAN+U single point, 27 runs (20 atoms, spin-polarised): from 12 s (24 k-points, light settings) to 42 s (180 k-points) on 4 vCPUs, summing to 11 min.", "r²SCAN+U single point, 18 runs (spin-polarised): from 9 s to 32 s (both of those: 20 atoms, 36 k-points, light settings) on 16 vCPUs, summing to 5.0 min.", "r²SCAN+U search for the lowest filling of the orbitals, 2 runs (20 atoms, 18 k-points, spin-polarised, light settings): 18 s to 3.8 min each on 4 vCPUs.", "r²SCAN+U relaxation, 2 runs (20 atoms, spin-polarised): 14 s (36 k-points, 6 steps) and 60 s (90 k-points, 8 steps) on 16 vCPUs.", "r²SCAN+U single point with band energies, 3 runs (20 atoms, 180 k-points, spin-polarised): from 13 s (bands at 10 k-points) to 26 s (bands at 73 k-points) on 16 vCPUs (AMD EPYC), summing to 56 s.", "The learned potential PET-OMat, first guess at the structure, which DFT may not use (20 atoms): 10 s on 4 vCPUs (AMD EPYC).", "r²SCAN+U single point, 22 runs (20 atoms, spin-polarised): from 18 s to 29 s (both of those: 36 k-points, light settings) on 4 vCPUs (AMD EPYC), summing to 8.5 min.", "r²SCAN+U single point, 22 runs (spin-polarised): from 7 s (20 atoms, 36 k-points, light settings) to 7.6 min (80 atoms, 48 k-points) on 16 vCPUs (AMD EPYC), summing to 20 min.", "r²SCAN+U relaxation, 5 runs (spin-polarised): from 15 s (20 atoms, 36 k-points, 5 steps) to 10 min (80 atoms, 3×3×3 k-mesh, 5 steps) on 16 vCPUs (AMD EPYC), summing to 19 min.", "r²SCAN+U single point with band energies, 5 runs (spin-polarised): from 38 s (20 atoms, 200 k-points, bands at 15 k-points) to 11 min (80 atoms, 48 k-points, bands at 30 k-points) on 16 vCPUs (AMD EPYC), summing to 23 min.", "The learned potential PET-OMat, relaxations of the shaken end members, with the choice of their supercell, 2 runs (80 atoms): 35 s each on 4 vCPUs (AMD EPYC).", "icet and the learned potential PET-OMat, search for a special quasirandom structure, and its relaxation to start DFT from, 2 runs (80 atoms): 39 to 40 s each on 4 vCPUs (AMD EPYC).", "HSE06 single point with band energies (80 atoms, 8 k-points, bands at 1 k-point, spin-polarised): 4.8 min on 32 vCPUs (AMD EPYC).", "Together these used 23 vCPU-hours.", "Its runs, timed or not, include those on its pure end members."]}}